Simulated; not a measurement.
{"formula": "CeOs4B4", "space_group": "P4_2/n", "property": "orbital make-up of the electronic states", "method": {"name": "r²SCAN, with Löwdin's projections of the states", "program": "our DFT code", "known_error": "In our tests on 61 crystals, our DFT code and VASP agreed within 0.05 eV on a centre and 1 point on a share nine times in ten, but another choice of orbitals often changes a share by 10 to 60% of itself, and typically moves a centre by 0.1 eV, or by 0.3 for an early metal's d and 0.7 for a metal's p."}, "notes": ["Our DFT code projects the states on free atoms' orbitals, made orthogonal by Löwdin's method, and our own script averages over energy, so counts and shares are approximate.", "A shell's centre is the mean energy of the middle 80% of its filled states, over all its element's atoms, and its marks are the means around their 10% and 90% points. Its count includes its share of the bonds, so a formally empty shell has one too.", "Energies are from the valence-band top, and states are counted down to −12 eV, or −17 for Ce 5d and B 2p. A shell may have gaps between its marks, so its centre is a mean and needn't be a level. Weight in a distant band can pull a mark far out, and the centre too.", "The shares of the highest filled and the lowest empty state are means over any states that are degenerate with them. Those within 0.3 eV can differ, since a flatter band nearby can outweigh that state.", "The rest of the states lies in shells that aren't named, such as most elements' outer s, or in no orbital, as between the atoms. Most metals' empty p shells aren't projected on, so their neighbours' counts and shares take in part of that weight.", "The d shell of Ce is wide enough to take in part of the neighbours' states, so its weight in the filled states can be too high.", "These states are calculated without spin–orbit coupling, which would split Ce 4f and Os 5d, and could mix or swap the make-up of the band edges.", "The remaining notes are on the crystal's structure and ground state.", "r²SCAN leaves the 4f electron of trivalent Ce at the Fermi level, which can make an insulator a metal. A partly filled 4f shell has several states in r²SCAN, and a calculation can end in one that is up to 0.1 eV per atom above the lowest.", "In our tests on intermetallic compounds and pnictides of trivalent Ce, HSE06 closed so narrow a gap in about half, and widened it in most others. So the gap in r²SCAN can be too wide as well as too narrow, and the crystal may be a metal.", "r²SCAN can choose the wrong magnetic order, or give one to a crystal that really has none."], "caution": "The crystal's structure or ground state is in some doubt; see the notes after the results.", "values": {"filled_shells": {"Ce 5d": {"electrons_per_atom": 2.2, "centre_eV": -3.06, "lower_mark_eV": -8.4, "upper_mark_eV": -0.6}, "Ce 4f": {"electrons_per_atom": 1.1, "centre_eV": -0.57, "lower_mark_eV": -2.8, "upper_mark_eV": -0.1}, "Os 5d": {"electrons_per_atom": 6.8, "centre_eV": -3.53, "lower_mark_eV": -7.0, "upper_mark_eV": -0.8}, "B 2p": {"electrons_per_atom": 2.5, "centre_eV": -4.71, "lower_mark_eV": -8.3, "upper_mark_eV": -1.7}}, "shares_within_0.3_eV_of_the_valence_band_top_percent": {"Os 5d": 57, "Ce 4f": 24, "B 2p": 9, "Ce 5d": 5, "the rest": 5}, "shares_within_0.3_eV_of_the_conduction_band_bottom_percent": {"Os 5d": 44, "Ce 4f": 43, "B 2p": 6, "Ce 5d": 3, "the rest": 3}, "shares_of_the_highest_filled_state_percent": {"Ce 4f": 69, "Os 5d": 23, "B 2p": 3, "Ce 5d": 2, "the rest": 3}, "shares_of_the_lowest_empty_state_percent": {"Os 5d": 77, "B 2p": 11, "Ce 5d": 1, "Ce 4f": 1, "the rest": 9}}, "structure": {"origin_choice": 2, "cell": {"a": 7.551, "c": 3.998}, "sites": [["Ce", "2a", 0.25, 0.25, 0.25], ["Os", "8g", 0.1056, 0.6418, 0.1397], ["B", "8g", 0.0313, 0.9131, 0.1392]], "relaxed_in": "r²SCAN", "starting_structure": "a calculated one from the Materials Project"}, "ground_state": {"method": "r²SCAN", "program": "our DFT code", "energy_above_hull_meV_per_atom": 0, "magnetic_order": "antiferromagnetic"}, "notes_on_the_results": {"notes": ["The remaining notes are on the crystal's structure and ground state.", "DFT often gives a metal weak moments that the real one lacks, so this one's may not be real."]}, "run_times": {"this_property": ["Our DFT code, r²SCAN single point with density of states (36 atoms, 6×6×6 k-mesh, 9×9×9 k-mesh for the density of states, spin-polarised): 4.2 min on 16 vCPUs (AMD EPYC)."]}}